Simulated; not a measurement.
{"material": "amorphous SiO₂/largely crystalline HfO₂ with an oxide layer of 75% Ga and 25% Ti", "family": "dipole layers between amorphous silica and largely crystalline hafnia", "design": {"dopant": "Ga", "codopant": "Ti", "share": 25}, "added_cations_1e14_per_cm2": {"Ga": 5.44, "Ti": 1.81}, "method": "Learned potentials made this structure. NEP89 quenched the two films, and PET-MAD relaxed them, and then, with every mass set to 25 u, melted the middle of the stack at 5000 K, held it at 3200 K for 4.5 ps, cooled it to 1400 K in 9 ps and then to 100 K, and relaxed it. r²SCAN at 500 eV (PAW, Γ point, dipole correction) then relaxed it for up to 12 steps, towards 0.12 eV/Å. Atoms tagged 0 stayed where the potentials put them, and those tagged 2 moved as one body. The undoped stacks' and crystalline oxides' values were calculated beforehand in the DFT code, with the same PAW files. A threshold shift is the vacuum step of a blank, which is the same stack with a layer of HfO₂, less this stack's.", "check_against_measurements": "This method missed its check: for six elements, differences between mean shifts were 0.32 V off, where 0.25 was allowed and predicting no change gives 0.44. That supports a large change's direction, and not its size. The other quantities are unchecked. No measured shift was compared for Ga. Measured with Ti alone, in other stacks: about +0.25 V for 1 nm of its oxide (Maeng et al., Applied Physics Letters 96, 082905, 2010).", "limits": "There is no silicon channel, gate metal or fixed charge, and the layer was put at the interface by hand. The potentials have no explicit long-range electrostatics. PET-MAD's energies favour large dipoles more than r²SCAN's do, so it probably exaggerates differences between layers. The slab's free faces can set its gap. The melt's height is fixed by an assumed volume for each oxide, which the added thickness mostly repeats.", "note": "This is one small glass. Its step scatters from glass to glass by 0.6 to 1.2 V, depending on the layer, so only the mean of many is a prediction. A state's shares are as the DFT code divides it among the atoms, and another division would give other shares.", "zero_of_the_shifts": "The blank only adds HfO₂ to HfO₂, which should shift nothing, yet its vacuum step lies 0.26 ± 0.05 V from that of the stack with no layer, for an unknown cause. So the zero of these shifts is unsure by about that much, and those from the blank were mostly more negative than the measured ones.", "threshold_shift_of_all_cells_V": {"mean": 0.077, "standard_error": 0.066, "cells": 128, "mean_from_the_stack_with_no_layer": 0.342}, "r2SCAN": {"vacuum_step_hafnia_less_silica_eV": -1.788, "slab_gap_eV": 3.321, "highest_filled_state_shares": {"O": 0.95, "Si": 0.01, "Hf": 0.02, "Ga": 0.02, "Ti": 0.0}, "lowest_empty_state_shares": {"O": 0.19, "Si": 0.0, "Hf": 0.04, "Ga": 0.0, "Ti": 0.77}, "threshold_shift_V": 0.522, "largest_force_left_eV_per_angstrom": 0.11, "dopants": {"Ga": {"effective_coordination_number": 4.01, "oxygen_bond_angstrom": 1.875, "share_of_its_oxygens_on_Si": 0.33, "share_of_its_oxygens_on_Hf": 0.67}, "Ti": {"effective_coordination_number": 4.28, "oxygen_bond_angstrom": 1.859, "share_of_its_oxygens_on_Si": 0.22, "share_of_its_oxygens_on_Hf": 0.78}}, "Si_O_Si_bridges": 42, "oxygens_on_one_Si": 12, "O_O_bonds": 0}, "structure_from_the_learned_potentials": {"cell_angstrom": [10.5, 10.5, 29.0], "elements": "O O Si O O O O O O Si Si O Si Si Si O O O Si O O O Si O O O Si Si O O Si O O O Si O Si O O Si O O O O O Si O Si O Si Si O O Si Si Si O O O O O Si O O O O Si Si O O O O Hf O O Hf Hf O O Hf O O O Hf O O O O O O O O O Hf O O O Hf Hf O O Hf O Hf O O Hf O Hf O Hf O O O Hf O Hf Hf O O O O O Hf Hf O Hf Hf Hf Hf O O O O O O Hf O O O O Hf O O O O O O O O Ga Ga O O O O Ga Ga O Ti O Ga Ti Ga O", "tags": "011110111000001011111011111000010110111000100010011000110110111011010101211221211111222112112222112221111222212121111222221121121111112211222222111111111111111111111", "positions_angstrom": [[4.499, 5.243, 8.218], [2.179, 2.573, 9.64], [6.412, 7.73, 14.36], [7.863, 7.786, 13.601], [3.864, 8.585, 11.957], [5.368, 9.921, 8.047], [5.397, 7.059, 13.218], [0.001, 10.398, 9.879], [9.895, 7.748, 9.459], [0.792, 3.009, 8.868], [7.914, 2.068, 6.594], [8.447, 5.785, 8.727], [2.76, 0.124, 5.853], [0.438, 2.083, 6.083], [9.315, 6.311, 9.985], [2.792, 8.955, 5.44], [1.6, 6.138, 12.749], [8.326, 6.531, 11.248], [1.522, 6.069, 14.379], [0.044, 5.424, 10.596], [1.378, 8.436, 10.945], [0.823, 3.657, 5.699], [5.18, 7.674, 11.725], [5.844, 1.286, 10.021], [9.297, 8.906, 11.701], [7.476, 2.656, 12.019], [3.093, 3.059, 10.902], [3.788, 9.513, 8.241], [1.086, 4.467, 8.149], [6.609, 2.054, 5.589], [2.963, 7.455, 6.271], [5.015, 6.617, 10.505], [4.731, 3.863, 5.963], [9.202, 3.582, 16.22], [4.098, 5.497, 9.776], [4.02, 1.155, 5.435], [1.514, 5.408, 11.318], [0.44, 7.202, 14.714], [6.584, 8.451, 11.398], [8.201, 5.135, 7.27], [9.337, 1.757, 5.84], [6.716, 5.608, 6.701], [6.213, 6.649, 15.522], [8.079, 3.522, 7.298], [2.84, 0.066, 7.473], [6.01, 0.874, 8.463], [4.294, 4.037, 10.427], [5.057, 2.26, 6.121], [9.622, 5.495, 6.5], [9.672, 1.157, 10.481], [6.847, 1.304, 11.302], [3.342, 8.028, 7.748], [1.396, 0.926, 5.393], [5.08, 5.308, 6.688], [2.692, 9.37, 11.182], [0.216, 3.321, 15.517], [7.493, 1.018, 7.784], [3.804, 2.048, 11.921], [2.314, 1.794, 14.375], [1.676, 6.366, 6.288], [2.563, 5.921, 10.17], [8.021, 7.94, 11.998], [10.009, 2.599, 9.786], [4.261, 6.503, 5.89], [3.386, 9.74, 9.781], [0.939, 4.647, 14.977], [0.707, 5.04, 6.637], [10.397, 8.89, 10.487], [0.707, 1.94, 7.665], [1.929, 3.884, 11.73], [5.08, 1.998, 7.734], [8.146, 0.692, 10.505], [9.112, 4.717, 22.068], [4.1, 8.188, 18.062], [1.15, 2.528, 16.634], [3.86, 2.13, 23.173], [7.36, 2.131, 23.175], [5.944, 3.865, 16.144], [5.609, 6.079, 23.548], [0.446, 8.823, 15.725], [2.065, 10.232, 19.992], [9.275, 7.482, 19.362], [8.979, 10.284, 19.945], [8.878, 9.107, 18.134], [0.356, 8.853, 21.792], [9.113, 3.275, 23.597], [3.86, 8.852, 21.789], [3.59, 3.025, 17.458], [9.26, 2.266, 19.42], [3.864, 6.131, 21.59], [2.209, 7.546, 19.701], [7.315, 2.529, 17.86], [7.354, 8.851, 21.79], [9.105, 9.965, 22.075], [7.358, 6.133, 21.59], [9.106, 0.831, 23.548], [4.356, 5.484, 17.649], [0.553, 6.437, 19.313], [5.608, 9.969, 22.078], [7.365, 3.602, 21.782], [2.109, 3.272, 23.591], [0.325, 0.971, 19.555], [7.377, 5.041, 18.094], [3.012, 1.3, 16.312], [9.121, 5.062, 19.977], [0.36, 6.133, 21.588], [5.613, 4.719, 22.066], [5.609, 0.834, 23.554], [0.357, 7.376, 23.178], [0.857, 7.733, 17.599], [3.859, 7.377, 23.178], [0.39, 10.189, 14.231], [9.104, 8.521, 23.602], [5.562, 4.991, 19.919], [9.028, 3.903, 18.324], [2.334, 5.003, 19.731], [7.414, 6.434, 19.514], [0.358, 2.129, 23.172], [2.108, 6.077, 23.544], [3.862, 3.601, 21.78], [2.108, 0.83, 23.545], [0.356, 0.882, 21.588], [5.662, 7.559, 19.91], [7.206, 1.131, 19.46], [7.355, 7.376, 23.179], [1.97, 2.217, 19.454], [4.638, 5.455, 15.512], [2.108, 9.964, 22.073], [2.28, 9.142, 18.27], [3.96, 6.458, 19.43], [7.173, 7.867, 18.054], [5.358, 2.209, 19.505], [5.69, 10.176, 19.975], [7.61, 1.562, 14.706], [3.866, 0.882, 21.591], [2.108, 8.52, 23.601], [5.51, 3.81, 18.179], [4.246, 4.189, 14.086], [7.356, 0.882, 21.591], [0.36, 3.602, 21.778], [5.605, 8.524, 23.607], [2.112, 4.716, 22.066], [9.109, 6.079, 23.546], [5.611, 3.277, 23.593], [6.265, 0.422, 12.507], [9.1, 9.007, 16.22], [10.263, 2.473, 14.194], [7.168, 10.305, 17.986], [0.258, 10.217, 18.042], [6.022, 9.197, 14.916], [6.131, 0.371, 14.305], [3.697, 1.274, 19.68], [3.693, 0.345, 18.055], [2.91, 6.389, 15.135], [4.693, 1.335, 15.025], [0.422, 4.737, 18.082], [8.71, 2.114, 13.24], [7.416, 2.837, 15.987], [2.089, 0.091, 12.055], [5.731, 8.925, 18.573], [2.191, 9.902, 16.284], [2.034, 3.699, 18.316], [1.052, 0.946, 13.279], [3.93, 2.508, 13.66], [10.03, 1.341, 12.079]]}, "structure_after_r2SCAN": {"cell_angstrom": [10.5, 10.5, 29.0], "elements": "O O Si O O O O O O Si Si O Si Si Si O O O Si O O O Si O O O Si Si O O Si O O O Si O Si O O Si O O O O O Si O Si O Si Si O O Si Si Si O O O O O Si O O O O Si Si O O O O Hf O O Hf Hf O O Hf O O O Hf O O O O O O O O O Hf O O O Hf Hf O O Hf O Hf O O Hf O Hf O Hf O O O Hf O Hf Hf O O O O O Hf Hf O Hf Hf Hf Hf O O O O O O Hf O O O O Hf O O O O O O O O Ga Ga O O O O Ga Ga O Ti O Ga Ti Ga O", "tags": "011110111000001011111011111000010110111000100010011000110110111011010101211221211111222112112222112221111222212121111222221121121111112211222222111111111111111111111", "positions_angstrom": [[4.499, 5.243, 8.218], [2.164, 2.569, 9.651], [6.462, 7.824, 14.358], [7.902, 7.868, 13.586], [3.858, 8.537, 11.923], [5.368, 9.921, 8.047], [5.443, 7.123, 13.232], [0.008, 10.442, 9.847], [9.858, 7.808, 9.412], [0.792, 3.009, 8.868], [7.914, 2.068, 6.594], [8.447, 5.785, 8.727], [2.76, 0.124, 5.853], [0.438, 2.083, 6.083], [9.316, 6.364, 9.956], [2.792, 8.955, 5.44], [1.611, 6.232, 12.714], [8.352, 6.579, 11.242], [1.537, 6.135, 14.34], [0.074, 5.518, 10.559], [1.375, 8.455, 10.889], [0.823, 3.657, 5.699], [5.213, 7.682, 11.716], [5.852, 1.294, 10.02], [9.323, 8.952, 11.674], [7.484, 2.675, 12.008], [3.073, 3.099, 10.893], [3.788, 9.513, 8.241], [1.086, 4.467, 8.149], [6.609, 2.054, 5.589], [2.963, 7.455, 6.271], [5.087, 6.595, 10.519], [4.731, 3.863, 5.963], [9.252, 3.724, 16.182], [4.133, 5.515, 9.775], [4.02, 1.155, 5.435], [1.536, 5.495, 11.284], [0.481, 7.279, 14.732], [6.601, 8.491, 11.385], [8.201, 5.135, 7.27], [9.337, 1.757, 5.84], [6.716, 5.608, 6.701], [6.281, 6.745, 15.521], [8.079, 3.522, 7.298], [2.84, 0.066, 7.473], [6.01, 0.874, 8.463], [4.293, 4.051, 10.425], [5.057, 2.26, 6.121], [9.622, 5.495, 6.5], [9.676, 1.187, 10.469], [6.853, 1.322, 11.297], [3.342, 8.028, 7.748], [1.396, 0.926, 5.393], [5.08, 5.308, 6.688], [2.702, 9.36, 11.163], [0.24, 3.399, 15.465], [7.493, 1.018, 7.784], [3.755, 2.08, 11.918], [2.322, 1.905, 14.342], [1.676, 6.366, 6.288], [2.611, 5.986, 10.156], [8.047, 7.993, 11.979], [9.993, 2.631, 9.776], [4.261, 6.503, 5.89], [3.404, 9.756, 9.778], [0.949, 4.705, 14.878], [0.707, 5.04, 6.637], [10.399, 8.932, 10.444], [0.707, 1.94, 7.665], [1.927, 3.964, 11.698], [5.08, 1.998, 7.734], [8.156, 0.702, 10.518], [9.21, 5.017, 22.044], [4.199, 8.453, 18.07], [1.168, 2.657, 16.614], [3.958, 2.43, 23.149], [7.458, 2.431, 23.151], [6.017, 4.013, 16.127], [5.707, 6.379, 23.524], [0.555, 8.93, 15.701], [2.161, 10.514, 19.983], [9.379, 7.743, 19.358], [9.072, 10.567, 19.922], [8.982, 9.349, 18.127], [0.454, 9.153, 21.768], [9.211, 3.574, 23.573], [3.958, 9.152, 21.765], [3.639, 3.3, 17.364], [9.361, 2.538, 19.39], [3.962, 6.431, 21.566], [2.299, 7.808, 19.694], [7.401, 2.758, 17.857], [7.452, 9.151, 21.766], [9.202, 10.265, 22.051], [7.456, 6.432, 21.566], [9.203, 1.131, 23.524], [4.452, 5.73, 17.621], [0.651, 6.682, 19.275], [5.706, 10.269, 22.054], [7.462, 3.902, 21.758], [2.207, 3.572, 23.567], [0.423, 1.249, 19.531], [7.466, 5.273, 18.063], [3.033, 1.493, 16.284], [9.222, 5.321, 19.934], [0.458, 6.433, 21.564], [5.71, 5.019, 22.042], [5.707, 1.134, 23.53], [0.455, 7.676, 23.154], [0.957, 7.931, 17.596], [3.956, 7.677, 23.154], [0.434, 10.254, 14.188], [9.202, 8.82, 23.578], [5.664, 5.263, 19.894], [9.12, 4.15, 18.272], [2.425, 5.274, 19.694], [7.515, 6.669, 19.481], [0.456, 2.429, 23.148], [2.206, 6.377, 23.52], [3.96, 3.901, 21.756], [2.206, 1.13, 23.521], [0.454, 1.182, 21.565], [5.765, 7.821, 19.905], [7.31, 1.377, 19.431], [7.453, 7.676, 23.155], [2.064, 2.505, 19.434], [4.698, 5.556, 15.451], [2.206, 10.264, 22.049], [2.359, 9.395, 18.276], [4.054, 6.722, 19.395], [7.279, 8.104, 18.041], [5.428, 2.47, 19.456], [5.785, 10.455, 19.947], [7.618, 1.66, 14.713], [3.964, 1.182, 21.567], [2.206, 8.82, 23.577], [5.591, 4.062, 18.152], [4.34, 4.268, 14.032], [7.454, 1.182, 21.568], [0.458, 3.902, 21.754], [5.703, 8.823, 23.583], [2.21, 5.016, 22.042], [9.206, 6.379, 23.522], [5.709, 3.576, 23.569], [6.258, 0.46, 12.513], [9.231, 9.202, 16.227], [10.263, 2.496, 14.195], [7.275, 10.549, 17.963], [0.376, 10.433, 18.072], [6.062, 9.287, 14.909], [6.142, 0.468, 14.311], [3.774, 1.554, 19.654], [3.716, 0.616, 18.041], [2.929, 6.426, 15.1], [4.711, 1.448, 15.018], [0.514, 4.972, 18.033], [8.731, 2.153, 13.224], [7.48, 2.965, 15.975], [2.129, 0.084, 12.051], [5.84, 9.161, 18.577], [2.26, 10.074, 16.268], [2.123, 3.963, 18.267], [1.098, 1.002, 13.231], [3.946, 2.6, 13.625], [10.054, 1.386, 12.059]]}, "run_times": ["melt and quench of 2 cells with the learned potential PET-MAD, 64 runs (165 atoms): 2,139 to 5,651 s each on 4 vCPUs (AMD EPYC, Intel Xeon).", "r²SCAN relaxation, 128 runs (165 atoms): 107 to 778 s each on 16 vCPUs (AMD EPYC, Intel Xeon).", "HSE06 single point, 4 runs (165 atoms): 545 to 797 s each on 16 vCPUs (AMD EPYC)."]}